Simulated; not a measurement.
{"what": "The least recoil energy that knocks H off a surface, as in sputtering and in the ion step of plasma atomic layer etching", "surface": "α-quartz SiO₂(0001) with 9.7 geminal silanols per nm², then modified (added HCl: 6 in the cell, or 4.2 per nm²)", "kick": "It's given to the H atom, and not to the ligands that hang on it, along the outward normal.", "series": "Other records change the material, its ending, the modifier, its coverage, the kicked atoms or the angle.", "method": "Born–Oppenheimer molecular dynamics in plane-wave PAW DFT, with r²SCAN in VASP, a cutoff of 400 eV and no dipole correction. It has Γ alone, Gaussian smearing of 0.08 eV, whose free energy it follows, and the PAW files Cl, H, O and Si.", "search": "The kicked atoms are given one common velocity, and the rest start still, at 0 K. Velocity Verlet moves them on VASP's forces, with no thermostat and a time step that keeps each move under about 0.1 Å. As bonds stretch, the electrons are solved again from spin-polarised starts, and a lower state is taken. A trial near the threshold then goes back to about where that state became the lower. The energy that it still gains is added to the outward motion of the kicked atoms and their ligands. A trial ends once the leading atom has turned back, or has come clear, with whatever it carries, by 2.5 Å more than the covalent radii's sum and at least 4 Å, or by 0.8 Å less once it's over the whole slab and pulled by under 0.2 eV/Å. One that does neither in 1.6 ps or 700 steps, or that nears the slab's next image, counts as not leaving. One that is clear counts as leaving if it has energy to spare. That is its kinetic energy along the normal, less the binding that remains and the numerical drift of the total energy, of which a hot molecule, or one with atoms that weren't kicked, is charged only its rise's share. The binding comes from the slab and the fragment calculated apart, each neutral and as it stands. Kicks are tried until one that takes it off and one that doesn't lie within 6%. That assumes that a stronger kick never does less, which can fail where the atom runs into others or can take them with it. Where that seemed likely, a weaker kick was tried too.", "limits": "This is one site and one direction, and counts only the first flight. What leaves is taken to be neutral, and the electrons stay in their lowest state that was found. Their total spin is free to change, which a real flight may be too quick for, and would then cost more. There are no vibrations, which would spread the threshold, and no spin–orbit coupling, which would lower it for a heavy open-shell atom. It isn't the ion energy at which sputtering begins, since an ion passes on only part of its energy, and that has to be turned outwards.", "check_against_measurements": "Three thresholds in r²SCAN were checked against electron-beam damage. A threshold's largest part is the energy to free an atom, which was checked by 24 elements' cohesive energies, without zero-point or spin–orbit terms. In r²SCAN those are a mean of 0.36 eV (6%) off, and the differences between elements 0.51 eV (25%), of which 94% have the right sign. The three thresholds meet the marks that were set beforehand, and those differences miss theirs, of 20%. Neither check has a surface of this sort, so it's unchecked.", "slab": "Cl₆H₃₄O₈₄Si₃₅, over 144 Å². The slab was cut from the bulk crystal, with five planes of Si. Its lowest layers are held at the bulk's places, and their cut bonds are capped with OH. Its top was annealed with the learned potential PET-MAD-S 1.6, and r²SCAN+rVV10 then chose among several forms. The modified layer is the lowest, in r²SCAN+rVV10 in our DFT code, of those that learned potentials proposed after 7,987 trial structures. A plasma leaves a layer that is less ordered, and often thicker. Its lattice is r²SCAN+rVV10's, from our DFT code. Its free atoms were relaxed in r²SCAN in VASP, to a largest force of 0.03 eV/Å.", "threshold_in_r²SCAN": {"eV": 5.22, "between_eV": [5.085, 5.365], "found": "as the middle of those two kicks, to within 2.7%", "the_H_leaves_just_above_it_as": "H", "ratio_to_the_frozen_removal_energy": 1.17}, "the_kicked_atoms": {"about": "In r²SCAN, before the kick. Bonds are judged by distance, up to 1.25 times the covalent radii's sum, but none is counted between a compound's cations, and only one for an H on a non-metal. Bader's charges scatter by about 0.1 e between like atoms.", "kicked_mass_Da": 1.0, "depth_of_the_H_under_the_highest_atom_Å": 0.93, "bonds_to_the_rest_Å": {"H–Cl": [1.31]}, "Bader_charges_e": {"the_kicked_H": 0.4, "mean_of_the_atoms_that_hold_it": {"Cl": -0.45}}, "the_slab's_gap_on_these_k_points_eV": 5.86}, "frozen_removal_energy": {"about": "The energy to take the kicked atoms far away with every atom frozen, theirs and the slab's, as single points on the r²SCAN structure. The slab and the free atoms are each neutral, and each the lowest that a few starting spins led to. The other methods start from r²SCAN's electronic states, and only rVV10 has long-range dispersion. Nothing relaxes, so it's more than a desorption energy.", "eV": {"r²SCAN": 4.46, "r²SCAN+rVV10": 4.47, "PBEsol": 4.67, "RPBE": 4.26, "HSE06": 4.52}, "the_methods": "agree that it costs energy", "spread_eV": 0.41, "spread_%_of_r²SCAN's": 9.2, "moments_in_r²SCAN_μB": {"free H": 1, "the slab that is left": 1.0}}, "trials_in_r²SCAN": [{"kick_eV": 5.085, "outcome": "HCl hadn't come clear when the time ran out, though any bonds to the slab were stretched far or broken", "after_fs": 338, "steps_calculated": 701, "highest_rise_of_its_centre_with_any_ligands_still_near_it_Å": 2.0, "gained_by_changes_of_spin_state_eV": 0.04, "drift_of_the_total_energy_%_of_the_kick": 17.9}, {"kick_eV": 5.365, "outcome": "H leaves", "after_fs": 78, "steps_calculated": 182, "highest_rise_of_its_centre_with_any_ligands_still_near_it_Å": 0.66, "kinetic_energy_along_the_normal_eV": 0.43, "binding_that_remains_eV": 0.03, "spare_eV": 0.28, "gained_by_changes_of_spin_state_eV": 0.01, "drift_of_the_total_energy_%_of_the_kick": 2.3}, {"kick_eV": 5.66, "outcome": "H leaves", "after_fs": 21, "steps_calculated": 53, "highest_rise_of_its_centre_with_any_ligands_still_near_it_Å": 0.19, "kinetic_energy_along_the_normal_eV": 0.19, "binding_that_remains_eV": 0.02, "spare_eV": 0.14, "gained_by_changes_of_spin_state_eV": 0.02, "drift_of_the_total_energy_%_of_the_kick": 0.5}, {"kick_eV": 6.538, "outcome": "H leaves", "after_fs": 14, "steps_calculated": 42, "highest_rise_of_its_centre_with_any_ligands_still_near_it_Å": 0.13, "kinetic_energy_along_the_normal_eV": 1.33, "binding_that_remains_eV": 0.01, "spare_eV": 1.28, "gained_by_changes_of_spin_state_eV": 0.01, "drift_of_the_total_energy_%_of_the_kick": 0.5}], "the_slowest_flight_that_left": {"about": "In r²SCAN, after the kick of 5.365 eV. The rise, the kinetic energy and the pull are along the normal, for the centre of mass of the kicked atoms with any ligands that hung on them, less any that have broken away. Their moment is that within the PAW spheres, which hold only part of it.", "columns": ["fs", "rise_Å", "kinetic_energy_eV", "the_cell's_potential_energy_eV", "pull_back_eV_per_Å", "moment_μB"], "rows": [[56.9, 0.5, 0.19, 1.71, 0.46, 0.0]], "hardest_pull_eV_per_Å": 1.74, "at_a_rise_of_Å": 0.53, "as_H_comes_clear": {"angle_from_the_normal_deg": 33, "kinetic_energy_of_its_sideways_motion_eV": 0.18, "kinetic_energy_of_the_slab_eV": 0.22, "largest_move_of_an_atom_of_the_slab_Å": 0.59}}, "least_energy_of_a_particle_that_could_give_the_kick": {"about": "By the kinematics of one elastic head-on collision, from the r²SCAN threshold. They hold only for one direct hit from behind the atom, as by an electron that has crossed a thin foil, and aren't thresholds for a plasma's ions.", "an_ion_eV": {"He": 8.13, "Ne": 28.8, "Ar": 54.4, "Kr": 111.0, "Xe": 173.0}, "an_electron_keV": 2.4}, "tests_of_the_method": {"The frozen removal energy in r²SCAN on a shifted 2×2 mesh": {"eV": 4.46, "difference_eV": 0.0, "difference_%": 0.0}}, "structure": {"about": "In Å, with atoms counted from 0.", "cell": [[12.878, 0.0, 0.0], [-6.439, 11.153, 0.0], [0.0, 0.0, 26.7]], "symbols": ["Si", "Si", "Si", "Si", "Si", "Si", "Si", "O", "O", "O", "O", "O", "O", "O", "O", "O", "O", "O", "O", "O", "O", "Si", "Si", "Si", "Si", "Si", "Si", "Si", "O", "O", "O", "O", "O", "O", "O", "O", "O", "O", "O", "O", "O", "O", "H", "H", "H", "H", "H", "H", "H", "H", "H", "H", "H", "H", "H", "H", "O", "O", "O", "O", "O", "O", "O", "O", "O", "O", "O", "O", "O", "O", "Si", "Si", "Si", "Si", "Si", "Si", "Si", "O", "O", "O", "O", "O", "O", "O", "O", "O", "O", "O", "O", "O", "O", "Si", "Si", "Si", "Si", "Si", "Si", "Si", "O", "O", "O", "O", "O", "O", "O", "O", "O", "O", "O", "O", "O", "O", "Si", "Si", "Si", "Si", "Si", "Si", "Si", "O", "O", "O", "O", "O", "O", "O", "H", "O", "O", "O", "O", "O", "O", "O", "Cl", "Cl", "H", "H", "H", "H", "H", "Cl", "H", "H", "H", "H", "H", "Cl", "H", "H", "H", "H", "H", "Cl", "H", "H", "H", "Cl", "H"], "positions": [[-0.493, 2.562, 3.098], [-1.413, 7.342, 3.098], [4.106, 0.968, 3.098], [3.186, 5.748, 3.098], [2.267, 10.528, 3.098], [7.786, 4.155, 3.098], [6.866, 8.935, 3.098], [0.478, 3.7, 3.697], [-0.442, 8.48, 3.697], [5.077, 2.107, 3.697], [4.157, 6.887, 3.697], [9.677, 0.514, 3.697], [8.757, 5.293, 3.697], [-5.042, 10.073, 3.697], [-2.709, 11.097, 4.291], [2.81, 4.724, 4.291], [1.891, 9.504, 4.291], [7.41, 3.131, 4.291], [6.49, 7.911, 4.291], [-0.869, 1.538, 4.291], [-1.789, 6.317, 4.291], [-3.974, 10.299, 4.89], [1.545, 3.926, 4.89], [0.625, 8.706, 4.89], [6.144, 2.333, 4.89], [5.224, 7.113, 4.89], [10.744, 0.739, 4.89], [-3.054, 5.519, 4.89], [0.299, 1.628, 2.0], [-0.621, 6.408, 2.0], [4.898, 0.035, 2.0], [3.978, 4.815, 2.0], [3.058, 9.595, 2.0], [8.578, 3.222, 2.0], [7.658, 8.001, 2.0], [-1.658, 3.46, 2.441], [-2.578, 8.24, 2.441], [2.942, 1.867, 2.441], [2.022, 6.647, 2.441], [7.541, 0.274, 2.441], [6.621, 5.054, 2.441], [5.701, 9.833, 2.441], [0.004, 0.703, 2.009], [-0.916, 5.483, 2.009], [-1.836, 10.263, 2.009], [3.683, 3.89, 2.009], [2.764, 8.669, 2.009], [8.283, 2.296, 2.009], [7.363, 7.076, 2.009], [10.314, 3.192, 2.192], [-3.484, 7.972, 2.192], [2.035, 1.599, 2.192], [1.115, 6.379, 2.192], [6.634, 0.006, 2.192], [5.714, 4.786, 2.192], [4.794, 9.565, 2.192], [1.998, 2.525, 5.546], [1.116, 7.293, 5.484], [6.641, 0.922, 5.492], [5.664, 5.691, 5.5], [4.792, 10.49, 5.522], [10.311, 4.126, 5.536], [-3.495, 8.893, 5.509], [-4.664, 11.143, 6.089], [0.851, 4.779, 6.084], [-0.056, 9.531, 6.087], [5.449, 3.167, 6.092], [4.542, 7.952, 6.086], [10.08, 1.597, 6.095], [9.127, 6.37, 6.081], [1.737, 1.465, 6.739], [0.822, 6.27, 6.697], [-0.101, 11.024, 6.68], [5.398, 4.656, 6.712], [4.478, 9.435, 6.708], [10.054, 3.076, 6.739], [-3.791, 7.853, 6.71], [0.308, 1.661, 7.469], [-0.616, 6.544, 7.373], [4.855, 0.069, 7.272], [3.971, 4.87, 7.44], [3.002, 9.652, 7.315], [8.611, 3.295, 7.433], [7.635, 8.106, 7.369], [2.883, 1.651, 7.871], [1.948, 6.47, 7.836], [7.427, 0.07, 7.854], [6.558, 4.886, 7.811], [5.562, 9.604, 7.9], [-1.681, 3.281, 7.875], [-2.689, 8.054, 7.875], [-0.442, 2.543, 8.602], [-1.365, 7.396, 8.526], [4.183, 0.908, 8.467], [3.222, 5.797, 8.543], [2.284, 10.501, 8.489], [7.832, 4.209, 8.516], [6.871, 8.915, 8.538], [0.635, 3.574, 9.231], [-0.43, 8.555, 9.13], [5.262, 1.936, 9.058], [4.241, 6.905, 9.101], [9.765, 0.441, 9.044], [8.83, 5.341, 9.081], [-5.044, 10.058, 9.158], [3.75, -0.076, 9.68], [2.758, 4.945, 9.837], [1.872, 9.572, 9.734], [7.341, 3.354, 9.789], [6.493, 7.947, 9.774], [-0.976, 1.67, 9.851], [-1.794, 6.433, 9.749], [-3.997, 10.409, 10.318], [1.674, 3.915, 10.412], [0.6, 8.798, 10.367], [6.154, 2.405, 10.329], [5.179, 7.214, 10.383], [10.594, 0.869, 10.359], [-3.027, 5.581, 10.311], [1.813, 0.41, 11.325], [-4.862, 8.599, 14.674], [-0.038, 9.817, 11.474], [5.106, 3.234, 11.274], [4.435, 8.157, 11.467], [9.668, 1.844, 11.278], [9.055, 6.618, 11.373], [-5.408, 9.36, 14.26], [2.603, 2.614, 10.859], [1.0, 7.366, 10.969], [6.951, 1.23, 11.09], [5.578, 5.835, 11.144], [4.636, 10.712, 11.188], [-2.568, 4.342, 11.164], [-3.656, 9.097, 11.205], [2.628, 7.397, 13.691], [-5.497, 5.986, 13.548], [-5.172, 7.692, 14.31], [-0.583, 9.461, 12.205], [-3.891, 8.714, 14.409], [5.204, 10.826, 11.995], [4.391, 9.136, 11.307], [13.017, -0.293, 13.5], [1.228, 0.18, 12.164], [8.48, 6.318, 12.214], [2.178, 1.476, 11.205], [3.572, 2.823, 11.094], [-3.848, 7.629, 11.223], [-2.094, 8.847, 13.648], [-2.082, 10.926, 13.74], [1.395, 7.282, 11.856], [5.198, 4.222, 11.256], [-3.072, 9.157, 12.034], [6.087, 5.932, 11.994], [-2.05, 12.221, 13.528], [3.511, 7.725, 12.756], [6.604, 0.345, 11.356], [8.714, 1.611, 11.349], [0.708, 4.484, 12.071], [-2.91, 3.416, 11.235]], "held_atoms": [0, 1, 2, 3, 4, 5, 6, 7, 8, 9, 10, 11, 12, 13, 14, 15, 16, 17, 18, 19, 20, 21, 22, 23, 24, 25, 26, 27, 28, 29, 30, 31, 32, 33, 34, 35, 36, 37, 38, 39, 40, 41, 42, 43, 44, 45, 46, 47, 48, 49, 50, 51, 52, 53, 54, 55], "kicked_atoms": [148], "direction_of_the_kick": [0, 0, 1], "moves_of_over_0.2_Å_by_the_end_of_the_trial_at_5.365_eV": {"H 148": [-0.04, -0.05, 3.28], "Cl 153": [-0.01, 0.01, 0.59]}}, "run_times": ["r²SCAN relaxation in VASP (159 atoms): 1,689 s on 32 vCPUs (AMD EPYC).", "single point in VASP (r²SCAN), 7 runs (158 to 159 atoms): 93 to 1,421 s each on 32 vCPUs (AMD EPYC, Intel Xeon).", "single points of a free atom or molecule in VASP, in several spin states (r²SCAN) (1 atoms): 19 s on 16 vCPUs (Intel Xeon).", "a leg of a r²SCAN trajectory in VASP, 21 runs (159 atoms): 697 to 5,558 s each on 32 vCPUs (AMD EPYC, Intel Xeon).", "single points in VASP (r²SCAN, r²SCAN+rVV10, PBEsol, RPBE), 2 runs (158 to 159 atoms): 187 to 417 s each on 32 vCPUs (AMD EPYC).", "single points of a free atom or molecule in VASP, in several spin states (r²SCAN, r²SCAN+rVV10, PBEsol, RPBE) (1 atoms): 44 s on 16 vCPUs (Intel Xeon).", "r²SCAN single point in VASP, with Bader's charges by critic2 (159 atoms): 239 s on 32 vCPUs (AMD EPYC).", "single points in VASP (r²SCAN, HSE06), 2 runs (158 to 159 atoms): 678 to 1,436 s each on 32 vCPUs (AMD EPYC, Intel Xeon).", "single points of a free atom or molecule in VASP, in several spin states (r²SCAN, HSE06) (1 atoms): 64 s on 16 vCPUs (AMD EPYC)."]}